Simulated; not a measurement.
{"formula": "SiP2O7", "space_group": "P2_1/c", "property": "Bader charges", "method": {"name": "r²SCAN, with Bader's analysis of the density", "program": "our DFT code", "known_error": "In our tests on over 100 crystals, our DFT code's and VASP's mean charges of an element differed by 0.01 e in the median, and by about 0.3 e at most, in perchlorates, where our DFT code's match a calculation with all the electrons."}, "notes": ["A Bader charge is not an oxidation state: in a salt it's usually smaller, and in an alloy it also counts how the atoms share the space.", "Our own script averages the atoms' charges, and gives any maximum of the density on a bond between two like atoms of a non-metal or metalloid to those atoms.", "The remaining notes are on the crystal's structure and ground state.", "The gap in r²SCAN is typically 20 to 30% too narrow, by our tests."], "caution": "The crystal's structure or ground state is in some doubt; see the notes after the results.", "values": {"mean_charges_e": {"Si": 3.39, "P": 3.95, "O": -1.61}, "mean_basin_volumes_Å3": {"Si": 2.5, "P": 2.5, "O": 12.4}}, "structure": {"cell": {"a": 4.307, "b": 7.156, "c": 6.294, "beta": 103.78}, "sites": [["Si", "2a", 0, 0, 0], ["P", "4e", 0.3871, 0.1117, 0.6833], ["O", "2d", 0.5, 0, 0.5], ["O", "4e", 0.1495, 0.5107, 0.2626], ["O", "4e", 0.2359, 0.207, 0.0913], ["O", "4e", 0.3102, 0.6433, 0.639]], "relaxed_in": "r²SCAN", "starting_structure": "a calculated one from the Materials Project"}, "ground_state": {"method": "r²SCAN", "program": "our DFT code", "energy_above_hull_meV_per_atom": 63, "magnetic_order": "none"}, "notes_on_the_results": {"notes": ["The remaining notes are on the crystal's structure and ground state.", "The crystal lies 63 meV per atom above another structure of this formula, a measured one (COD 8103663) in space group P2_1/c too but with its atoms arranged differently."]}, "run_times": {"this_property": ["Our DFT code, r²SCAN single point with Bader charges (20 atoms, 216 k-points): 11 s on 16 vCPUs (AMD EPYC)."]}}